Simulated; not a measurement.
{"formula": "CaPdSn2", "space_group": "P2_1/m", "property": "orbital make-up of the electronic states", "method": {"name": "r²SCAN, with Löwdin's projections of the states", "program": "our DFT code", "known_error": "In our tests on 61 crystals, our DFT code and VASP agreed within 0.05 eV on a centre and 1 point on a share nine times in ten, but another choice of orbitals often changes a share by 10 to 60% of itself, and typically moves a centre by 0.1 eV, or by 0.3 for an early metal's d and 0.7 for a metal's p."}, "notes": ["Our DFT code projects the states on free atoms' orbitals, made orthogonal by Löwdin's method, and our own script averages over energy, so counts and shares are approximate.", "A shell's centre is the mean energy of the middle 80% of its filled states, over all its element's atoms, and its marks are the means around their 10% and 90% points. Its count includes its share of the bonds, so a formally empty shell has one too.", "Energies are from the Fermi level, and states are counted down to −12 eV, or −17 for Sn 5s and Sn 5p. A shell may have gaps between its marks, so its centre is a mean and needn't be a level. Weight in a distant band can pull a mark far out, and the centre too.", "Densities of states are of both spins, and are converged to about 5%, except beside narrow peaks and in dips. Those at the Fermi level are averaged over about 0.1 eV, so beside a steep edge they take in its tail.", "The rest of the states lies in shells that aren't named, such as most elements' outer s, or in no orbital, as between the atoms. Most metals' empty p shells aren't projected on, so their neighbours' counts and shares take in part of that weight.", "The empty d shell of Ca is projected on for the shares, and not for the counts.", "The d shell of Ca is wide enough to take in part of the neighbours' states, so its weight at the Fermi level can be too high.", "These states are calculated without spin–orbit coupling, which would split Sn 5p."], "values": {"filled_shells": {"Pd 4d": {"electrons_per_atom": 9.4, "centre_eV": -3.39, "lower_mark_eV": -4.6, "upper_mark_eV": -2.0}, "Sn 5s": {"electrons_per_atom": 1.5, "centre_eV": -7.54, "lower_mark_eV": -9.8, "upper_mark_eV": -2.5}, "Sn 5p": {"electrons_per_atom": 3.0, "centre_eV": -2.78, "lower_mark_eV": -6.6, "upper_mark_eV": -0.5}}, "states_at_the_fermi_level_per_eV_per_atom": 0.39, "mean_states_per_eV_per_atom_in_ranges_from_the_fermi_level": {"−1.5 to 0 eV": 0.49, "−0.3 to 0 eV": 0.45, "0 to 0.3 eV": 0.35, "0 to 1.5 eV": 0.31}, "shares_at_the_fermi_level_percent": {"Sn 5p": 54, "Ca 3d": 18, "Pd 4d": 15, "Sn 5s": 6, "the rest": 7}, "states_at_the_fermi_level_per_eV_per_atom_of_its_element": {"Ca 3d": 0.29, "Pd 4d": 0.23, "Sn 5s": 0.046, "Sn 5p": 0.42}}, "structure": {"cell": {"a": 4.435, "b": 4.427, "c": 10.201, "beta": 99.86}, "sites": [["Ca", "2e", 0.1402, 0.25, 0.2242], ["Pd", "2e", 0.3149, 0.25, 0.6582], ["Sn", "2e", 0.4045, 0.25, 0.9187], ["Sn", "2e", 0.7509, 0.25, 0.4994]], "relaxed_in": "r²SCAN", "starting_structure": "a calculated one from the Alexandria database"}, "ground_state": {"method": "r²SCAN", "program": "our DFT code", "energy_above_hull_meV_per_atom": 40, "magnetic_order": "none"}, "notes_on_the_results": {"notes": ["Within 1.5 eV of the Fermi level the density of states, per eV and atom and averaged over about 0.1 eV, is highest (0.56) at the lower end of that range. Within 1.5 eV of the Fermi level it is lowest (0.27) at +1.40 eV.", "The remaining notes are on the crystal's structure and ground state.", "The crystal lies 40 meV per atom above another structure of this formula, one from the Materials Project in space group Cmcm."]}, "run_times": {"this_property": ["Our DFT code, r²SCAN single point with density of states, 2 runs (8 atoms, 256 k-points, 1,575-point k-mesh for the density of states): 34 to 40 s each on 16 vCPUs (Intel Xeon).", "Of these, the runs added for the analysis of the shells (methods run: r²SCAN) used 11 vCPU-minutes.", "Of these, the runs added for the analysis of the Fermi level (methods run: r²SCAN) used 9.1 vCPU-minutes.", "A calculation may also rest on runs that weren't added for it."]}}